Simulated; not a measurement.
{"material": "ZrGa on β-Ga₂O₃(100)", "family": "contacts to zinc oxide and gallium oxide", "design": {"semiconductor": "beta-Ga2O3", "face": "(100)", "contact": "ZrGa"}, "name": "ZrGa on β-Ga₂O₃(100)", "semiconductor": "beta-Ga2O3", "semiconductor_face": "(100)", "contact": "ZrGa", "contact_structure": "relaxed from COD 1522708", "contact_space_group": "I4_1/amd", "spin": "none, so any magnetic order is left out", "terminating_element": null, "segregated_element": null, "method": "Periodic cells of alternating semiconductor and contact, each with two interfaces and its own orientation of the contact, which takes the strain. The learned potential PET-MAD chose each cell's endings and arrangement. The DFT code then relaxed all but the semiconductor's middle in r²SCAN (PAW, 480 eV). A barrier joins r²SCAN's Fermi level to the bulk's HSE06 band edges through the electrostatic potential in that middle. It and the interface energy are means of the cell's two interfaces. The interface energy is against the bulk semiconductor and the strained contact, whose strain energy is the learned potential's, at the chemical potentials given, which are in the middle of any range that is left free, and against the pure element for any added atoms. That with no reservoir has each cell at the potentials that favour it least, of those that the two crystals allow. A relaxation has settled once its forces are under 0.12 eV/Å and the next step promises under 0.03 eV, or once they are under 0.35 eV/Å and two steps have gained under 0.03 eV.", "check_against_measurements": {"summary": "This method failed its comparison with measurements on such contacts. Against published electron barriers of 28 contacts on ZnO and β-Ga₂O₃, it was 0.57 eV off (root mean square), and 0.28 eV too low on average. The difference between two contacts was 0.75 eV off, which is worse than the 0.25 eV of predicting none, as it makes barriers vary with the metal far more than measured ones do. Compounds and interface energies are unchecked. That comparison came before the search was made to favour stoichiometric faces, and a rerun of most of its cases was still worse than predicting none. The calculated gaps of ZnO and β-Ga₂O₃ are only 2.50 and 4.19 eV, against a measured 3.35 (as quoted in Allen's thesis, University of Canterbury, 2008) and 4.88 (as quoted by Mock et al., Physical Review B 96, 245205, 2017), so hole barriers are probably too low. So these values are this method's, and aren't known to be a real contact's.", "properties": {}}, "notes": ["every interface is clean and at 0 K; the search lets the outer 3 to 4 Å of each crystal mix, which for a reactive metal can take up most or all of the contact, as that may be only 11 Å thick", "the search is short and can miss the lowest arrangement, and the barriers have no image lowering or band bending", "the k-mesh is shifted to leave out the zone's centre, so states at a band's very edge aren't sampled; a negative barrier means that the Fermi level lies in the band, and its size is rough", "in choosing the cells, any more or less O than a stoichiometric face has was priced at whichever end of the semiconductor's range of chemical potentials favours it least"], "caution": "Some of these results are doubtful; see the notes after them.", "electron_barrier_eV": 0.11, "hole_barrier_eV": 4.08, "hse06_band_gap_eV": 4.19, "interface_energy_J_per_m2": -0.8, "interface_energy_with_no_reservoir_J_per_m2": 0.11, "values_are": "means over the cells", "cells_without_a_result": 0, "barrier_standard_error_eV": 0.27, "barrier_standard_error_is": "from the 0.27 eV by which such a contact's cells usually scatter", "chemical_potentials_against_the_elements_eV": {"Ga": -0.73, "O": -2.99, "Zr": -0.73}, "cells": [{"contact_face": "(001)", "contact_strains_percent": [-0.8, -5.2], "area_angstrom2": 70.6, "formula": "Ga100O111Zr37", "electron_barrier_eV": 0.11, "hole_barrier_eV": 4.08, "interface_energy_J_per_m2": -0.8, "rough_electron_barriers_at_the_semiconductors_upper_and_lower_faces_from_the_field_in_its_middle_eV": [0.2, 0.02], "k_mesh": [4, 4, 1], "largest_force_eV_per_angstrom": 0.07, "relaxation_settled": true, "thickest_mixed_layer_angstrom": 1.9, "contact_atoms": 67, "contact_atoms_over_3.6_angstrom_from_the_semiconductors": 41, "structure_from_the_learned_potential": {"lattice_angstrom": [[6.077, 5.808, 0.0], [-6.077, 5.808, 0.0], [1.035, -0.007, 45.661]], "species": ["Ga", "Ga", "Ga", "Ga", "Ga", "Zr", "Zr", "Zr", "Zr", "Zr", "O", "Ga", "O", "Zr", "Zr", "O", "Zr", "O", "O", "Ga", "Zr", "O", "Zr", "O", "Ga", "O", "O", "O", "O", "O", "O", "O", "Ga", "O", "O", "Ga", "Ga", "Ga", "Ga", "Ga", "Ga", "Ga", "O", "O", "O", "O", "O", "O", "O", "O", "Ga", "Ga", "Ga", "Ga", "Ga", "Ga", "Ga", "Ga", "O", "O", "O", "O", "O", "O", "O", "O", "O", "O", "O", "O", "O", "O", "O", "O", "Ga", "Ga", "Ga", "Ga", "Ga", "Ga", "Ga", "Ga", "O", "O", "O", "O", "O", "O", "O", "O", "Ga", "Ga", "Ga", "Ga", "Ga", "Ga", "Ga", "Ga", "O", "O", "O", "O", "O", "O", "O", "O", "O", "O", "O", "O", "O", "O", "O", "O", "Ga", "Ga", "Ga", "Ga", "Ga", "Ga", "Ga", "Ga", "O", "O", "O", "O", "O", "O", "O", "O", "Ga", "Ga", "Ga", "Ga", "Ga", "Ga", "Ga", "Ga", "O", "O", "O", "O", "O", "O", "O", "O", "O", "O", "O", "O", "O", "O", "O", "O", "Ga", "Ga", "Ga", "Ga", "Ga", "Ga", "Ga", "Ga", "O", "O", "O", "O", "O", "O", "O", "O", "Ga", "Ga", "Ga", "Ga", "O", "O", "Ga", "Ga", "O", "Ga", "Ga", "O", "O", "O", "O", "O", "O", "O", "O", "Ga", "O", "O", "Zr", "Zr", "Zr", "O", "O", "Ga", "Ga", "Zr", "Zr", "Zr", "Zr", "Ga", "Ga", "Ga", "Ga", "Ga", "Ga", "Ga", "Ga", "Ga", "Ga", "Zr", "Zr", "Zr", "Zr", "Zr", "Zr", "Zr", "Zr", "Zr", "Zr", "Ga", "Ga", "Ga", "Ga", "Ga", "Ga", "Ga", "Ga", "Ga", "Ga", "Zr", "Zr", "Zr", "Zr", "Zr", "Zr", "Zr", "Zr", "Zr", "Zr", "Ga", "Ga", "Ga", "Ga", "Ga"], "cartesian_positions_angstrom": [[2.699, 3.547, -17.595], [-0.983, 4.696, -17.516], [-4.686, 5.856, -17.466], [0.254, 8.138, -17.441], [3.88, 7.002, -17.346], [1.429, 5.786, -16.787], [0.222, 2.372, -16.711], [-3.477, 3.625, -16.518], [-2.295, 7.045, -16.512], [-0.918, 10.416, -16.387], [-2.849, 5.258, -15.082], [2.178, 3.185, -15.027], [-1.44, 8.762, -15.02], [-0.799, 4.737, -14.708], [4.01, 7.218, -14.578], [-0.495, 2.714, -14.589], [0.471, 7.754, -14.511], [2.516, 8.732, -14.23], [5.753, 5.59, -14.191], [2.09, 5.432, -14.08], [-4.49, 4.804, -13.662], [-0.842, 6.445, -13.568], [4.382, 4.175, -13.255], [0.199, 9.082, -12.908], [-2.549, 6.63, -12.673], [-2.918, 8.497, -12.701], [-1.51, 10.122, -11.112], [-1.533, 1.666, -11.125], [-4.423, 4.305, -11.177], [1.586, 7.477, -11.016], [-1.503, 4.191, -11.004], [-1.506, 7.346, -10.975], [0.062, 8.662, -10.912], [1.429, 4.22, -10.956], [1.394, 1.639, -10.94], [2.879, 2.925, -10.805], [-3.007, 2.925, -10.737], [-0.039, 2.931, -10.695], [4.57, 5.903, -10.079], [1.531, 5.853, -10.072], [-4.548, 5.826, -10.049], [-1.49, 5.764, -9.969], [3.059, 5.868, -9.052], [-0.006, 0.012, -9.044], [-3.043, 5.836, -9.006], [0.04, 5.869, -8.994], [0.01, 8.75, -8.993], [3.031, 2.916, -8.928], [-3.034, 2.922, -8.862], [-0.037, 2.891, -8.817], [-1.504, 8.739, -7.901], [1.488, 8.739, -7.855], [1.527, 2.934, -7.829], [-1.543, 2.941, -7.76], [3.046, 5.745, -7.054], [-0.005, 11.55, -7.05], [0.011, 5.765, -7.033], [-3.049, 5.763, -7.035], [4.561, 4.533, -7.029], [-4.569, 4.542, -7.007], [1.532, 4.552, -7.0], [-1.522, 4.574, -6.98], [-1.511, 7.168, -6.922], [1.517, 7.156, -6.909], [-4.555, 7.145, -6.904], [4.549, 7.132, -6.887], [-3.036, 5.965, -5.069], [0.0, 0.151, -5.074], [0.001, 5.965, -5.068], [3.035, 5.959, -5.074], [-3.038, 8.578, -4.931], [0.0, 2.77, -4.931], [0.0, 8.578, -4.931], [3.038, 8.578, -4.931], [-1.519, 7.369, -4.864], [1.519, 1.561, -4.864], [1.519, 7.369, -4.864], [-1.519, 1.561, -4.864], [-3.038, 4.38, -4.054], [0.0, 10.188, -4.054], [0.0, 4.38, -4.054], [3.038, 4.38, -4.054], [-1.519, 4.423, -3.02], [-4.557, 4.423, -3.02], [1.519, 4.423, -3.02], [4.557, 4.423, -3.02], [-1.519, 7.234, -2.931], [-4.557, 7.234, -2.931], [1.519, 7.234, -2.931], [4.557, 7.234, -2.931], [0.0, 7.276, -1.897], [-3.038, 7.276, -1.897], [3.038, 7.276, -1.897], [0.0, 1.469, -1.897], [-1.519, 4.288, -1.087], [1.519, 10.096, -1.087], [1.519, 4.288, -1.087], [-1.519, 10.096, -1.087], [0.0, 3.079, -1.02], [-3.038, 3.079, -1.02], [3.038, 3.079, -1.02], [0.0, 8.886, -1.02], [0.0, 5.69, -0.913], [-3.038, 5.69, -0.913], [3.038, 5.69, -0.913], [0.0, 11.498, -0.913], [-1.519, 4.504, 0.913], [-4.557, 4.504, 0.913], [1.519, 4.504, 0.913], [4.557, 4.504, 0.913], [-1.519, 7.116, 1.02], [-4.557, 7.116, 1.02], [1.519, 7.116, 1.02], [4.557, 7.116, 1.02], [0.0, 5.907, 1.087], [-3.038, 5.907, 1.087], [3.038, 5.907, 1.087], [0.0, 0.099, 1.087], [-1.519, 2.918, 1.897], [1.519, 8.726, 1.897], [1.519, 2.918, 1.897], [-1.519, 8.726, 1.897], [0.0, 2.961, 2.931], [-3.038, 2.961, 2.931], [3.038, 2.961, 2.931], [0.0, 8.769, 2.931], [0.0, 5.772, 3.02], [-3.038, 5.772, 3.02], [3.038, 5.772, 3.02], [0.0, 11.58, 3.02], [1.519, 5.814, 4.054], [-1.519, 5.814, 4.054], [4.557, 5.814, 4.054], [-4.557, 5.814, 4.054], [0.0, 2.826, 4.864], [3.038, 8.634, 4.864], [-3.038, 8.634, 4.864], [0.0, 8.634, 4.864], [1.519, 1.616, 4.931], [-1.519, 1.616, 4.931], [-1.519, 7.424, 4.931], [1.519, 7.424, 4.931], [1.516, 4.238, 5.078], [-1.516, 4.243, 5.079], [-1.517, 10.046, 5.076], [1.518, 10.05, 5.076], [-3.038, 3.046, 6.895], [-0.005, 8.85, 6.904], [3.038, 3.039, 6.909], [0.004, 3.044, 6.909], [3.037, 5.661, 7.011], [-0.014, 11.468, 7.064], [-3.036, 5.661, 7.063], [0.01, 5.653, 7.079], [-4.564, 4.459, 7.021], [-1.516, 4.452, 7.033], [4.547, 4.444, 7.036], [1.529, 4.442, 7.043], [3.04, 7.273, 7.854], [-0.0, 7.286, 7.896], [-0.002, 1.478, 7.899], [-3.04, 7.281, 7.91], [1.541, 7.317, 8.954], [-1.512, 7.345, 8.974], [1.509, 1.535, 8.973], [-1.544, 1.51, 8.959], [1.5, 10.087, 8.961], [-1.508, 4.271, 8.991], [-1.549, 10.12, 9.006], [1.565, 4.304, 9.021], [-3.053, 4.33, 9.949], [0.02, 4.39, 9.967], [-0.006, 10.215, 9.956], [3.053, 4.223, 10.07], [-3.057, 5.906, 10.859], [0.045, 5.982, 10.887], [1.501, 7.212, 10.849], [4.571, 7.261, 10.857], [-0.021, 0.203, 10.914], [-1.539, 7.1, 10.893], [-4.518, 7.124, 10.909], [3.093, 5.837, 11.072], [2.982, 8.616, 11.071], [-0.027, 2.879, 11.113], [-3.052, 8.514, 11.167], [-0.002, 8.736, 11.146], [-1.532, 6.946, 12.81], [1.716, 7.134, 12.856], [4.424, 7.403, 12.902], [-0.356, 9.745, 12.871], [-4.624, 4.726, 12.971], [1.483, 1.571, 13.034], [-0.007, 3.116, 13.241], [3.311, 5.61, 13.275], [2.7, 9.023, 13.273], [1.541, 4.433, 13.453], [-1.663, 4.284, 13.502], [-2.826, 8.204, 13.407], [0.055, 7.242, 13.806], [-5.058, 5.994, 14.664], [-1.694, 5.115, 15.464], [-0.932, 9.034, 15.5], [1.88, 4.117, 15.633], [4.249, 5.821, 16.016], [-0.532, 2.536, 16.063], [1.905, 9.462, 16.057], [-3.104, 7.396, 16.178], [0.714, 6.612, 16.198], [0.093, 10.587, 17.574], [-2.36, 3.401, 17.73], [-1.201, 7.02, 17.76], [1.274, 2.303, 17.849], [2.497, 5.948, 17.854], [0.046, 4.663, 18.442], [-2.373, 9.386, 18.464], [-3.551, 5.744, 18.534], [1.161, 8.23, 18.608], [-1.118, 1.166, 18.676], [-2.378, 3.487, 20.608], [2.477, 5.858, 20.645], [1.276, 2.336, 20.651], [0.06, 10.498, 20.573], [-1.173, 7.001, 20.598], [-3.576, 5.819, 21.369], [1.248, 8.176, 21.4], [0.046, 4.674, 21.334], [-1.156, 1.186, 21.431], [-2.369, 9.333, 21.339], [-4.2, 4.101, 23.019], [0.65, 6.411, 23.0], [-0.556, 2.95, 23.02], [4.306, 5.242, 23.02], [-2.976, 7.583, 22.992], [-1.773, 5.26, 23.78], [3.088, 7.578, 23.772], [1.874, 4.093, 23.737], [-5.415, 6.423, 23.767], [-0.552, 8.738, 23.774], [-2.992, 7.57, 25.826], [-4.196, 4.096, 25.845], [0.674, 6.418, 25.83], [-0.574, 2.927, 25.854], [4.311, 5.266, 25.844], [-5.439, 6.416, 26.624], [-0.524, 8.727, 26.619], [-1.789, 5.276, 26.64], [3.103, 7.587, 26.636], [1.862, 4.081, 26.548]]}, "structure_relaxed_in_r2scan": {"lattice_angstrom": [[6.077, 5.808, 0.0], [-6.077, 5.808, 0.0], [1.093, -0.045, 45.658]], "species": ["Ga", "Ga", "Ga", "Ga", "Ga", "Zr", "Zr", "Zr", "Zr", "Zr", "O", "Ga", "O", "Zr", "Zr", "O", "Zr", "O", "O", "Ga", "Zr", "O", "Zr", "O", "Ga", "O", "O", "O", "O", "O", "O", "O", "Ga", "O", "O", "Ga", "Ga", "Ga", "Ga", "Ga", "Ga", "Ga", "O", "O", "O", "O", "O", "O", "O", "O", "Ga", "Ga", "Ga", "Ga", "Ga", "Ga", "Ga", "Ga", "O", "O", "O", "O", "O", "O", "O", "O", "O", "O", "O", "O", "O", "O", "O", "O", "Ga", "Ga", "Ga", "Ga", "Ga", "Ga", "Ga", "Ga", "O", "O", "O", "O", "O", "O", "O", "O", "Ga", "Ga", "Ga", "Ga", "Ga", "Ga", "Ga", "Ga", "O", "O", "O", "O", "O", "O", "O", "O", "O", "O", "O", "O", "O", "O", "O", "O", "Ga", "Ga", "Ga", "Ga", "Ga", "Ga", "Ga", "Ga", "O", "O", "O", "O", "O", "O", "O", "O", "Ga", "Ga", "Ga", "Ga", "Ga", "Ga", "Ga", "Ga", "O", "O", "O", "O", "O", "O", "O", "O", "O", "O", "O", "O", "O", "O", "O", "O", "Ga", "Ga", "Ga", "Ga", "Ga", "Ga", "Ga", "Ga", "O", "O", "O", "O", "O", "O", "O", "O", "Ga", "Ga", "Ga", "Ga", "O", "O", "Ga", "Ga", "O", "Ga", "Ga", "O", "O", "O", "O", "O", "O", "O", "O", "Ga", "O", "O", "Zr", "Zr", "Zr", "O", "O", "Ga", "Ga", "Zr", "Zr", "Zr", "Zr", "Ga", "Ga", "Ga", "Ga", "Ga", "Ga", "Ga", "Ga", "Ga", "Ga", "Zr", "Zr", "Zr", "Zr", "Zr", "Zr", "Zr", "Zr", "Zr", "Zr", "Ga", "Ga", "Ga", "Ga", "Ga", "Ga", "Ga", "Ga", "Ga", "Ga", "Zr", "Zr", "Zr", "Zr", "Zr", "Zr", "Zr", "Zr", "Zr", "Zr", "Ga", "Ga", "Ga", "Ga", "Ga"], "cartesian_positions_angstrom": [[2.634, 3.539, -17.651], [-1.034, 4.706, -17.598], [-4.723, 5.884, -17.5], [0.224, 8.178, -17.518], [3.823, 7.0, -17.447], [1.373, 5.806, -16.841], [0.128, 2.385, -16.777], [-3.485, 3.608, -16.639], [-2.261, 7.071, -16.565], [-0.983, 10.451, -16.48], [-2.778, 5.302, -15.196], [2.098, 3.228, -15.143], [-1.404, 8.745, -15.05], [-0.788, 4.748, -14.79], [3.948, 7.239, -14.69], [-0.545, 2.712, -14.652], [0.489, 7.802, -14.59], [2.461, 8.786, -14.4], [5.595, 5.608, -14.373], [2.07, 5.424, -14.163], [-4.559, 4.935, -14.07], [-0.776, 6.449, -13.576], [4.367, 4.158, -13.32], [0.25, 9.235, -12.979], [-2.505, 6.61, -12.744], [-2.895, 8.486, -12.679], [-1.487, 10.124, -11.104], [-1.524, 1.678, -11.015], [-4.457, 4.218, -10.903], [1.59, 7.472, -10.982], [-1.504, 4.184, -10.914], [-1.474, 7.377, -10.941], [0.1, 8.727, -10.922], [1.441, 4.201, -10.908], [1.4, 1.633, -10.868], [2.906, 2.903, -10.813], [-3.008, 2.929, -10.667], [-0.029, 2.928, -10.653], [4.567, 5.882, -10.062], [1.528, 5.85, -10.073], [-4.548, 5.823, -9.993], [-1.483, 5.794, -9.968], [3.053, 5.848, -9.019], [-0.02, 0.026, -8.985], [-3.02, 5.859, -8.957], [0.044, 5.852, -8.962], [0.003, 8.73, -8.944], [3.04, 2.924, -8.903], [-3.02, 2.892, -8.783], [-0.023, 2.902, -8.763], [-1.502, 8.738, -7.889], [1.482, 8.742, -7.843], [1.545, 2.939, -7.817], [-1.526, 2.943, -7.726], [3.047, 5.741, -7.055], [-0.007, 11.542, -7.041], [0.017, 5.758, -7.03], [-3.039, 5.758, -7.026], [4.557, 4.524, -6.976], [-4.566, 4.541, -6.964], [1.539, 4.544, -6.943], [-1.514, 4.567, -6.911], [-1.509, 7.166, -6.879], [1.515, 7.152, -6.87], [-4.547, 7.147, -6.867], [4.554, 7.125, -6.846], [-3.039, 5.972, -5.034], [0.005, 0.158, -5.04], [0.003, 5.972, -5.033], [3.037, 5.967, -5.039], [-3.038, 8.578, -4.931], [0.0, 2.77, -4.931], [0.0, 8.578, -4.931], [3.038, 8.578, -4.931], [-1.519, 7.369, -4.864], [1.519, 1.561, -4.864], [1.519, 7.369, -4.864], [-1.519, 1.561, -4.864], [-3.038, 4.38, -4.054], [0.0, 10.188, -4.054], [0.0, 4.38, -4.054], [3.038, 4.38, -4.054], [-1.519, 4.423, -3.02], [-4.557, 4.423, -3.02], [1.519, 4.423, -3.02], [4.557, 4.423, -3.02], [-1.519, 7.234, -2.931], [-4.557, 7.234, -2.931], [1.519, 7.234, -2.931], [4.557, 7.234, -2.931], [0.0, 7.276, -1.897], [-3.038, 7.276, -1.897], [3.038, 7.276, -1.897], [0.0, 1.469, -1.897], [-1.519, 4.288, -1.087], [1.519, 10.096, -1.087], [1.519, 4.288, -1.087], [-1.519, 10.096, -1.087], [0.0, 3.079, -1.02], [-3.038, 3.079, -1.02], [3.038, 3.079, -1.02], [0.0, 8.886, -1.02], [0.0, 5.69, -0.913], [-3.038, 5.69, -0.913], [3.038, 5.69, -0.913], [0.0, 11.498, -0.913], [-1.519, 4.504, 0.913], [-4.557, 4.504, 0.913], [1.519, 4.504, 0.913], [4.557, 4.504, 0.913], [-1.519, 7.116, 1.02], [-4.557, 7.116, 1.02], [1.519, 7.116, 1.02], [4.557, 7.116, 1.02], [0.0, 5.907, 1.087], [-3.038, 5.907, 1.087], [3.038, 5.907, 1.087], [0.0, 0.099, 1.087], [-1.519, 2.918, 1.897], [1.519, 8.726, 1.897], [1.519, 2.918, 1.897], [-1.519, 8.726, 1.897], [0.0, 2.961, 2.931], [-3.038, 2.961, 2.931], [3.038, 2.961, 2.931], [0.0, 8.769, 2.931], [0.0, 5.772, 3.02], [-3.038, 5.772, 3.02], [3.038, 5.772, 3.02], [0.0, 11.58, 3.02], [1.519, 5.814, 4.054], [-1.519, 5.814, 4.054], [4.557, 5.814, 4.054], [-4.557, 5.814, 4.054], [0.0, 2.826, 4.864], [3.038, 8.634, 4.864], [-3.038, 8.634, 4.864], [0.0, 8.634, 4.864], [1.519, 1.616, 4.931], [-1.519, 1.616, 4.931], [-1.519, 7.424, 4.931], [1.519, 7.424, 4.931], [1.515, 4.23, 5.04], [-1.52, 4.233, 5.04], [-1.52, 10.038, 5.038], [1.517, 10.042, 5.04], [-3.041, 3.05, 6.86], [-0.004, 8.856, 6.862], [3.036, 3.048, 6.872], [-0.005, 3.046, 6.872], [3.034, 5.671, 6.964], [-0.018, 11.487, 6.99], [-3.042, 5.671, 6.998], [0.006, 5.667, 6.993], [-4.57, 4.47, 7.022], [-1.519, 4.46, 7.027], [4.55, 4.454, 7.035], [1.522, 4.449, 7.038], [3.036, 7.275, 7.849], [-0.004, 7.282, 7.874], [-0.01, 1.474, 7.898], [-3.049, 7.28, 7.899], [1.53, 7.324, 8.909], [-1.512, 7.34, 8.915], [1.504, 1.535, 8.926], [-1.55, 1.523, 8.932], [1.487, 10.11, 8.936], [-1.512, 4.296, 8.952], [-1.532, 10.151, 8.969], [1.538, 4.334, 8.975], [-3.058, 4.342, 9.935], [0.006, 4.401, 9.971], [-0.01, 10.229, 9.983], [3.046, 4.259, 10.021], [-3.054, 5.924, 10.813], [0.02, 6.016, 10.83], [1.489, 7.235, 10.832], [4.558, 7.27, 10.871], [-0.007, 0.253, 10.844], [-1.56, 7.162, 10.882], [-4.501, 7.16, 10.926], [3.056, 5.868, 11.002], [2.976, 8.633, 11.028], [-0.043, 2.9, 11.093], [-3.051, 8.52, 11.012], [-0.006, 8.724, 11.112], [-1.54, 6.977, 12.788], [1.7, 7.145, 12.808], [4.415, 7.374, 12.863], [-0.456, 9.76, 12.911], [-4.706, 4.729, 12.997], [1.515, 1.571, 12.982], [-0.019, 3.065, 13.268], [3.27, 5.598, 13.274], [2.62, 9.064, 13.292], [1.518, 4.399, 13.466], [-1.7, 4.245, 13.515], [-2.846, 8.037, 13.662], [0.065, 7.23, 13.789], [-5.108, 6.035, 14.763], [-1.662, 5.087, 15.46], [-0.882, 8.959, 15.602], [1.931, 4.077, 15.65], [4.274, 5.771, 16.028], [-0.544, 2.501, 16.065], [1.936, 9.515, 16.07], [-3.082, 7.329, 16.209], [0.78, 6.598, 16.164], [0.109, 10.563, 17.631], [-2.348, 3.371, 17.74], [-1.168, 6.944, 17.76], [1.282, 2.243, 17.816], [2.521, 5.925, 17.867], [0.088, 4.607, 18.391], [-2.349, 9.351, 18.412], [-3.529, 5.7, 18.556], [1.168, 8.192, 18.578], [-1.101, 1.145, 18.668], [-2.359, 3.467, 20.609], [2.499, 5.814, 20.66], [1.294, 2.313, 20.64], [0.086, 10.462, 20.568], [-1.146, 6.963, 20.598], [-3.56, 5.798, 21.354], [1.269, 8.138, 21.366], [0.062, 4.645, 21.314], [-1.138, 1.155, 21.401], [-2.346, 9.293, 21.31], [-4.179, 4.068, 22.984], [0.665, 6.382, 22.97], [-0.53, 2.918, 22.979], [4.328, 5.208, 22.986], [-2.948, 7.55, 22.962], [-1.755, 5.221, 23.735], [3.111, 7.55, 23.709], [1.9, 4.06, 23.676], [-5.394, 6.39, 23.717], [-0.523, 8.714, 23.734], [-2.975, 7.539, 25.784], [-4.192, 4.076, 25.796], [0.681, 6.394, 25.791], [-0.56, 2.897, 25.802], [4.327, 5.249, 25.805], [-5.422, 6.392, 26.565], [-0.518, 8.704, 26.558], [-1.781, 5.237, 26.58], [3.109, 7.569, 26.553], [1.874, 4.053, 26.485]]}}], "notes_on_the_results": {"notes": ["in cell 1 one or more of the contact's atoms have at least four O neighbours, as in their oxide, which the mixed layer's thickness can miss; the barrier is that of this reacted interface", "at electron barriers under 0.31 eV the Fermi level is inside r²SCAN's own conduction band, whose electrons may hold the barrier up", "in its cell the two crystals have mixed, so the interface isn't abrupt: the barrier there is that of the mixed layer found, and not of the contact's own crystal and face, and the interface energy includes the heat of that reaction, as far as this thin cell and short search let it go", "the search could add or remove atoms at the chemical potentials given, as if from a reservoir, and the interface energy includes what that gained; had the two crystals been their only source, with pure elements left over, the same cells would give 0.11 J/m², or less if those elements reacted in turn", "the valence edge is the highest level on the k-mesh, without spin–orbit coupling, so the gap and the hole barrier may be a little over this method's converged values"]}, "run_times": ["structure search with the learned potential PET-MAD (248 atoms): 1,348 s on 16 vCPUs (AMD EPYC).", "r²SCAN relaxation (248 atoms): 717 s on 16 vCPUs (AMD EPYC).", "r²SCAN single point (248 atoms): 926 s on 60 vCPUs (AMD EPYC)."]}